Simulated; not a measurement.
{"step": "SiCl2I* → SiClI* + Cl*", "face": "CoSi₂(111)", "about": "Part of a network of reactions for the thermal atomic layer deposition of CoSi2 on itself. The slab was cut from the crystal at rev-vdW-DF2's lattice (a = 5.349 Å), and is 10.7 Å thick, with its lowest 50% of atoms held and Si outermost. In rev-vdW-DF2 it had the lowest surface energy of 18 endings of 9 low-index faces that aren't polar, each in its smallest cell, at chemical potentials midway between those of the film's equilibria with its two neighbouring solids. In rev-vdW-DF2's tests of this slab with Cl, CO and an adatom, a finer k-mesh than the energies' moved an energy of adsorption by up to 0.02 eV (1.6%), a wider cell (where the site was the same) by 0.01 eV (1.2%), and more held layers by 0.09 eV (7.5%), where the percentages are of those energies' mean size.", "method": "Plane-wave PAW DFT in our DFT code. rev-vdW-DF2 made the structures and vibrations, from starts that learned potentials proposed, and r²SCAN+rVV10, optB88-vdW and RPBE are single points on those structures. optB88-vdW is close kin to rev-vdW-DF2, so their agreement shows little, and RPBE has no dispersion, so it binds large fragments too weakly. A star marks what is adsorbed. Each fragment is alone in its cell on a clean face, where a film that grows is crowded and rough. Energies are electronic, with no zero-point energy unless they say so. The slab is Co36Si72, with its lowest 54 atoms held, in a cell of 1.12 nm² by 27.5 Å, with a dipole correction. Its k-mesh is 2×2 shifted for structures and 3×3 shifted for energies, which are extrapolated from a Gaussian smearing of 0.2 eV. Each energy had a search for lower electronic states. rev-vdW-DF2's also tested for a magnet, and the other methods have spin only where it found one. Wavenumbers are with the slab held still, so by the reduced mass the stretch of a bond to one of its atoms is too low, by up to about half where that atom is much the lighter. Reactants and products are each at their lowest found, and apart, from runs that aren't among those timed here. Atoms count as bonded within 1.22 times the sum of their covalent radii plus 0.1 Å, and hollows of different stacking aren't told apart.", "search": "The learned potential PET-MAD began 18 scans and 40 guesses with the bonds half made, and refined the lowest, which it also tried at 24 other places. Another learned potential climbed from 32 copies of the lowest tops. DFT tried 3 of the lowest paths, and a lower one may exist. Moves between sites and conformers are taken to be faster than the step. One calculator jumped between all these structures, which is the likely cause of any warning on its trajectory's energy.", "known_errors": ["Against 15 barriers of small molecules on Ru, Rh, Ir and NiAl, derived from measurements (three are those of functionals that match molecular beams, one of them RPBE), the mean absolute error was 0.41 eV (46% of the mean size) in rev-vdW-DF2, 0.50 (55%) in r²SCAN+rVV10, 0.35 (39%) in optB88-vdW and 0.16 (18%) in RPBE. On average rev-vdW-DF2 put the 7 from the gas 0.56 eV (77%) too low, the 5 splittings on the surface 0.29 eV (31%) too low and the 3 recombinations 0.28 eV (22%) too high. In rev-vdW-DF2, 29 differences between them of over 0.2 eV (0.87 on average) were 58% off, and 86% had the right sign. So rev-vdW-DF2 missed our pass mark (0.2 eV and 25%, with differences under 50% off and 85% right in sign). RPBE met it. Trends between faces are barely tested. No measured case had a halogen, a precursor or a large ligand, or was on Mo or a silicide.", "A random 162 steps were searched again on PET-MAD alone, about three times as hard and from another seed. In rev-vdW-DF2 its top was over 0.1 eV lower (about 14% of a typical barrier) in 24, and that much higher in 11. Only 10 of the lower ones were converged saddles that lead to the products, and those were at most 0.5 eV lower.", "As a test of the program alone, VASP made r²SCAN+rVV10 single points on the same structures for 1099 steps of smaller fragments without spin. Its barriers differed from our DFT code's by a mean 0.004 eV (0.6% of their mean size), and by at most 0.03."], "outcome": "The top is a saddle that was converged on DFT's forces, with a negative curvature along its mode. DFT relaxations from its two sides gave the structures before and after it. Those could stop at 0.05 eV/Å, so either may be a shelf and no true minimum.", "top_above_the_reactants_eV": {"rev-vdW-DF2": 0.31, "r²SCAN+rVV10": 0.27, "optB88-vdW": 0.34, "RPBE": 0.32, "range": "0.07 eV, 23% of their mean size (0.07 eV without RPBE)"}, "reaction_energy_eV": {"rev-vdW-DF2": 0.03, "r²SCAN+rVV10": -0.14, "optB88-vdW": 0.1, "RPBE": 0.02, "range": "0.24 eV, of values near zero (0.24 eV without RPBE)", "signs": "differ"}, "rates": {"about": "By transition-state theory, at kT/h over the highest in free energy of the top and the two sides, with no tunnelling, diffusion or count of equivalent paths. Where two fragments meet, a constant is per site, and is to be multiplied by both coverages. The adsorbate's atoms vibrate harmonically on a rigid slab, with imaginary modes and those under 50 cm⁻¹ raised to that, which understates the entropy of what is loosely bound.", "°C": [200, 300, 400], "forward": {"rev-vdW-DF2_zero_point_change_to_the_top_eV": -0.02, "rev-vdW-DF2_prefactor_over_the_top_at_300_°C_per_s": "3.8e+12", "log10_rate_constant_per_s": {"rev-vdW-DF2": [9.4, 9.9, 10.4], "r²SCAN+rVV10": [9.9, 10.4, 10.7], "optB88-vdW": [9.0, 9.7, 10.1], "RPBE": [9.4, 9.9, 10.3], "range": [0.9, 0.7, 0.6], "range_without_RPBE": [0.9, 0.7, 0.6]}}, "backward": {"rev-vdW-DF2_zero_point_change_to_the_top_eV": -0.01, "rev-vdW-DF2_prefactor_over_the_top_at_300_°C_per_s": "3.5e+12", "log10_rate_constant_per_s": {"rev-vdW-DF2": [9.6, 10.2, 10.5], "r²SCAN+rVV10": [8.2, 9.0, 9.5], "optB88-vdW": [10.0, 10.5, 10.8], "RPBE": [9.4, 10.0, 10.4], "range": [1.8, 1.5, 1.3], "range_without_RPBE": [1.8, 1.5, 1.3]}}}, "in_rev-vdW-DF2": {"apart": {"SiCl2I*": "Si to 1 Co", "Cl*": "Cl to 1 Co and 1 Si", "SiClI*": "Si to 1 Co and 1 Si"}, "along_the_path": {"before": {"eV_against_the_top_on_the_structures_mesh": -0.31, "parting_Cl1–Si2_Å": 2.11, "bonded": "Si to 1 Co and 2 Si"}, "top": {"eV_against_the_top_on_the_structures_mesh": 0.0, "parting_Cl1–Si2_Å": 2.83, "bonded": "Cl to 1 Si; Si to 1 Co and 2 Si"}, "after": {"eV_against_the_top_on_the_structures_mesh": -0.26, "parting_Cl1–Si2_Å": 3.57, "bonded": "Cl to 1 Co and 1 Si; Si to 1 Co and 1 Si"}}, "at_the_top": {"bonds_to_the_slab_Å": {"Cl1–Si(s)": [2.2], "Si2–Co(s)": [2.18], "Si2–Si(s)": [2.59, 2.84]}, "own_bonds_Å": {"Si2–Cl3": 2.08, "Si2–I4": 2.48}, "bader_charge_e": -0.48, "bader_charges_e": {"Cl1": -0.68, "Si2": 1.32, "Cl3": -0.71, "I4": -0.4}, "work_function_eV": {"clean": 5.15, "with_it": 5.11}, "d_band_centre_of_the_bonded_atoms_when_clean_eV": -1.26, "largest_move_of_a_slab_atom_Å": 0.25, "wavenumbers_cm-1": "82i 22 30 59 71 111 125 142 188 265 393 505", "structure_Å": "Cl1 0.00 0.00 2.21; Si2 2.74 0.50 1.70; Cl3 3.02 -1.19 2.88; I4 3.04 2.36 3.31; Si(s) 0.53 -0.27 0.09; Co(s) 2.51 0.81 -0.44; Si(s) 4.54 -0.27 0.00"}}, "run_times": ["a search for a fragment's poses with the learned potential PET-MAD (112 atoms): 658 s on 16 vCPUs (Intel Xeon).", "a search for a step's saddles with the learned potential PET-MAD (112 atoms): 1,911 s on 16 vCPUs (Intel Xeon).", "rev-vdW-DF2 search for a saddle and its ends in our DFT code, with the learned potential PET-MAD choosing the steps, 2 runs (112 atoms): 585 to 663 s each on 16 vCPUs (AMD EPYC).", "rev-vdW-DF2 relaxation of a slab in our DFT code (108 atoms): 32 s on 16 vCPUs (AMD EPYC).", "rev-vdW-DF2 single point on a slab in our DFT code, with a search for lower electronic states, 3 runs (108 to 112 atoms): 19 to 418 s each on 16 vCPUs (AMD EPYC).", "r²SCAN+rVV10 single point on a slab in our DFT code, with a search for lower electronic states, 2 runs (108 to 112 atoms): 115 to 166 s each on 16 vCPUs (AMD EPYC).", "optB88-vdW single point on a slab in our DFT code, with a search for lower electronic states, 2 runs (108 to 112 atoms): 45 to 103 s each on 16 vCPUs (AMD EPYC).", "RPBE single point on a slab in our DFT code, with a search for lower electronic states, 2 runs (108 to 112 atoms): 34 to 59 s each on 16 vCPUs (AMD EPYC).", "searches for saddles and their ends with a learned potential, and not DFT (112 atoms): 13 s on one shared H100.", "rev-vdW-DF2 force constants of an adsorbate by finite differences in our DFT code (112 atoms): 724 s on 16 vCPUs (Intel Xeon)."]}